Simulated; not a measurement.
{"formula": "CsLiLa2S4", "space_group": "Cmcm", "property": "band gap", "method": {"name": "HSE06, without phonons or spin–orbit coupling, but for the values that name the coupling", "program": "dft", "known_error": "In our tests on 150 semiconductors to which it gave 1 to 4 eV, HSE06 missed the measured gap by 0.3 eV on average, and was up to about 1 eV too narrow in ionic ones."}, "notes": ["HSE06's band edges were sought on its k-mesh, at points where the ground state's bands lie at or near their edges, and where its own levels pointed to a narrower gap. So a place that symmetry doesn't fix is usually taken from those bands, and is only rough.", "Coordinates of k are in the reciprocal axes of the conventional cell."], "values": {"band_gap_eV": 2.84, "gap_type": "indirect", "valence_top_at": "near k = (0, 1, 0.39)", "conduction_bottom_at": "zone-boundary point k = (0, 1, 0)", "least_direct_gap_eV": 2.89, "least_direct_gap_at": "near k = (0, 1, 0.22)", "band_gap_with_spin_orbit_eV": 2.84}, "structure": {"cell": {"a": 4.265, "b": 14.385, "c": 14.502}, "sites": [["Cs", "4c", 0, 0.1047, 0.25], ["Li", "4c", 0, 0.8288, 0.25], ["La", "8f", 0, 0.3662, 0.0589], ["S", "4a", 0, 0, 0], ["S", "4c", 0, 0.4119, 0.25], ["S", "8f", 0, 0.2572, 0.6067]], "relaxed_in": "r²SCAN+rVV10", "starting_structure": "a calculated one from the Alexandria database"}, "ground_state": {"method": "r²SCAN+rVV10", "program": "dft", "energy_above_hull_meV_per_atom": 0, "band_gap_eV": 2.3, "magnetic_order": "none"}, "notes_on_the_results": {"notes": ["At their nearest, the two edges' k-points lie 0.17 Å⁻¹ apart.", "Spin–orbit coupling doesn't change the gap in r²SCAN on this structure, and so is taken not to change HSE06's."]}, "run_times": {"this_property": ["HSE06 single point with band energies (16 atoms, 24 k-points, bands at 5 k-points): 59 s on 16 vCPUs (Intel Xeon).", "r²SCAN single point, 2 runs (16 atoms): 14 s (96 k-points) and 15 s (24 k-points) on 4 vCPUs.", "r²SCAN single point with band energies (16 atoms, 24 k-points, bands at 60 k-points): 12 s on 16 vCPUs (Intel Xeon).", "r²SCAN single point with band energies, 2 runs (16 atoms, 24 k-points): 9 s (bands at 9 k-points) and 13 s (bands at 20 k-points) on 4 vCPUs (AMD EPYC).", "r²SCAN+SOC single point with band energies (16 atoms, 24 k-points, with a search for the band edges over many further k-points): 37 s on 16 vCPUs (Intel Xeon).", "Together these used 32 vCPU-minutes.", "Of these, the runs added for a study of the band edges with spin–orbit coupling (methods run: r²SCAN, r²SCAN+SOC) used 16 vCPU-minutes.", "A calculation may also rest on runs that weren't added for it."]}}